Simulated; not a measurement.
{"formula": "Y2ZnAl3", "space_group": "Fmmm", "property": "electric field gradients and quadrupole couplings", "method": {"name": "r²SCAN", "program": "dft", "known_error": "In our tests on 74 crystals, 83 quadrupole couplings of various elements lay typically 10% from the measured ones, and within 25% four times in five, though small ones can be far off."}, "notes": ["The gradients are for atoms at rest. Vzz is the tensor's principal value of largest size. A coupling is the size of eQVzz/h, for the isotope's tabulated quadrupole moment Q (Stone, IAEA, INDC(NDS)-0833, 2021). A site's number counts its element's sites in the structure's order."], "caution": "Some of these results are doubtful; see the notes after them.", "values": {"sites": {"Y1": {"Vzz_1e21_V_per_m2": -4.49, "asymmetry": 0.02}, "Y2": {"Vzz_1e21_V_per_m2": -4.3, "asymmetry": 0.02}, "Zn": {"Vzz_1e21_V_per_m2": 5.02, "asymmetry": 0.03, "isotope": "67Zn", "quadrupole_coupling_size_MHz": 14.8, "highest_NQR_line_MHz": 4.44}, "Al1": {"Vzz_1e21_V_per_m2": 1.97, "asymmetry": 0.03, "Vzz_axis": "along a", "isotope": "27Al", "quadrupole_coupling_size_MHz": 6.99, "highest_NQR_line_MHz": 2.1}, "Al2": {"Vzz_1e21_V_per_m2": 2.26, "asymmetry": 0.04, "Vzz_axis": "along a", "isotope": "27Al", "quadrupole_coupling_size_MHz": 8.0, "highest_NQR_line_MHz": 2.4}}}, "structure": {"cell": {"a": 7.197, "b": 8.962, "c": 15.513}, "sites": [["Y", "8f", 0.25, 0.25, 0.25], ["Y", "8g", 0.2492, 0, 0], ["Zn", "8i", 0, 0, 0.1669], ["Al", "8i", 0, 0, 0.3314], ["Al", "16m", 0, 0.2477, 0.0843]], "relaxed_in": "r²SCAN", "starting_structure": "a calculated one from the Alexandria database"}, "ground_state": {"method": "r²SCAN", "program": "dft", "energy_above_hull_meV_per_atom": 14, "magnetic_order": "none"}, "notes_on_the_results": {"notes": ["By Löwdin's projections, Al1's p orbital along the axis of Vzz holds 0.88 electrons, and the two across it 0.86 each on average; Al2's p orbital along the axis of Vzz holds 0.77 electrons, and the two across it 0.87 each on average. These counts move charge from anions to cations, so they compare only between sites with like neighbours, and to about 0.03 electron. In our tests an imbalance of under 0.2 electron followed the gradient poorly.", "At Y1, Y2 and Zn, a coarser mesh of k-points may change the gradient by up to a quarter, or by 0.04 × 10²¹ V/m² where it is small."]}, "run_times": {"this_property": ["r²SCAN single point with electric field gradients, 2 runs (12 atoms): 7 s (384 k-points) and 12 s (720 k-points) on 16 vCPUs (AMD EPYC).", "r²SCAN single point (12 atoms, 384 k-points): 7 s on 16 vCPUs (AMD EPYC).", "Together these used 6.9 vCPU-minutes."]}}